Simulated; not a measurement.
{"formula": "Ca5Pd4Au", "space_group": "P4/mmm", "property": "electric field gradients and quadrupole couplings", "method": {"name": "r²SCAN", "program": "dft", "known_error": "In our tests on 74 crystals, 83 quadrupole couplings of various elements lay typically 10% from the measured ones, and within 25% four times in five, though small ones can be far off."}, "notes": ["Spin–orbit coupling is left out, which can move the gradients at and beside Au. In our tests it moved some heavy elements' by next to nothing, and Bi's in Bi₂Se₃ by over half."], "caution": "Some of these results are doubtful; see the notes after them.", "structure": {"cell": {"a": 3.521, "c": 17.65}, "sites": [["Ca", "1a", 0, 0, 0], ["Ca", "2g", 0, 0, 0.1967], ["Ca", "2g", 0, 0, 0.3938], ["Pd", "2h", 0.5, 0.5, 0.0986], ["Pd", "2h", 0.5, 0.5, 0.2954], ["Au", "1d", 0.5, 0.5, 0.5]], "relaxed_in": "r²SCAN", "starting_structure": "a calculated one from the Alexandria database"}, "values": {"sites": null}, "ground_state": {"method": "r²SCAN", "program": "dft", "energy_above_hull_meV_per_atom": 19, "magnetic_order": "none"}, "notes_on_the_results": {"notes": ["The gradients are for atoms at rest. Vzz is the tensor's principal value of largest size, in 10²¹ V/m², and η its asymmetry. C_Q is the size of eQVzz/h, for ¹⁹⁷Au, which has spin 3/2 and Q = +547 mb (Stone, IAEA, INDC(NDS)-0833, 2021). A site's number counts its element's sites in the structure's order. None is given as a value, since a gradient at Au didn't settle.", "The gradient at Au didn't settle, since its Vzz of about −0.62 changes by 0.32 on a coarser mesh of k-points.", "Vzz at other sites: Ca1 +0.12, Ca2 +0.12, Ca3 −0.19, Pd1 +0.20, Pd2 +0.44.", "At another element's site that isn't called unsure, a coarser mesh of k-points may change the gradient by up to a quarter, or by 0.04 × 10²¹ V/m² where it is small."]}, "run_times": {"this_property": ["r²SCAN single point with electric field gradients, 2 runs (10 atoms, 800 eV cutoff): 32 s (900 k-points) and 56 s (1,944 k-points) on 16 vCPUs (AMD EPYC)."]}}